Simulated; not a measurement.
{"series": "Ions by the loss of Me from MMe2Br2, in the gas", "what_changes": "the central atom, M", "about": "These values are gathered from the members' own records, and the series may have further members that aren't given here. A pair of members is compared in the methods that have both. The methods disagree on it if two put it in opposite orders, each by more than any stated margin, and it's otherwise too close to tell if one is within that margin. Signs are counted likewise. A percentage is null where the mean size is within the margin. Agreement between methods doesn't show that they're right.", "quantities": [{"quantity": "the threshold at 0 K of dissociative attachment, with the electron on what is lost, in eV", "methods_and_checks": ["A threshold is the least energy that an electron has to bring for the parts at rest, with no barrier or resonance calculated, and a negative one means that the step gives out energy. Single points in PySCF, in a triple-zeta basis with diffuse functions (quadruple zeta for CCSD(T)), on ωB97X-D3(BJ) structures, with a shared spin–orbit shift and, unless the value is vertical, zero-point energy. A member may never have been made. Each ion has the lowest form that any start reached. Other isomers weren't searched for, and may lie lower. Thresholds of attachment aren't checked against measurements."], "members": [{"member": "e⁻ + SiMe2Br2 → SiMeBr2 + CH3⁻", "ωB97M-V": 3.92, "PBE0-D3(BJ)": 3.82, "r²SCAN-D4": 3.69, "B2GP-PLYP-D3(BJ)": 3.85, "CCSD(T)": 3.85}, {"member": "e⁻ + GeMe2Br2 → GeMeBr2 + CH3⁻", "ωB97M-V": 3.24, "PBE0-D3(BJ)": 3.26, "r²SCAN-D4": 3.13, "B2GP-PLYP-D3(BJ)": 3.31, "CCSD(T)": 3.3}, {"member": "e⁻ + SnMe2Br2 → SnMeBr2 + CH3⁻", "ωB97M-V": 2.81, "PBE0-D3(BJ)": 2.82, "r²SCAN-D4": 2.67, "B2GP-PLYP-D3(BJ)": 2.84, "CCSD(T)": 2.84}], "agreement": {"margin": 0.05, "all methods": {"on_each_member's_sign": {"agree": 3, "disagree": 0}, "on_each_pair's_order": {"agree": 3, "disagree": 0}}, "PBE0-D3(BJ) against ωB97M-V": {"on_each_member's_sign": {"agree": 3, "disagree": 0}, "on_each_pair's_order": {"agree": 3, "disagree": 0}, "mean_difference": -0.0233, "mean_absolute_difference_as_percent_of_the_mean_size": 1.3, "mean_absolute_difference_in_changes_between_members_as_percent_of_their_mean_size": 10.8}, "r²SCAN-D4 against ωB97M-V": {"on_each_member's_sign": {"agree": 3, "disagree": 0}, "on_each_pair's_order": {"agree": 3, "disagree": 0}, "mean_difference": -0.16, "mean_absolute_difference_as_percent_of_the_mean_size": 4.8, "mean_absolute_difference_in_changes_between_members_as_percent_of_their_mean_size": 10.8}, "B2GP-PLYP-D3(BJ) against ωB97M-V": {"on_each_member's_sign": {"agree": 3, "disagree": 0}, "on_each_pair's_order": {"agree": 3, "disagree": 0}, "mean_difference": 0.01, "mean_absolute_difference_as_percent_of_the_mean_size": 1.7, "mean_absolute_difference_in_changes_between_members_as_percent_of_their_mean_size": 12.6}, "CCSD(T) against ωB97M-V": {"on_each_member's_sign": {"agree": 3, "disagree": 0}, "on_each_pair's_order": {"agree": 3, "disagree": 0}, "mean_difference": 0.00667, "mean_absolute_difference_as_percent_of_the_mean_size": 1.6, "mean_absolute_difference_in_changes_between_members_as_percent_of_their_mean_size": 11.7}}}, {"quantity": "the threshold at 0 K of dissociative ionisation, in eV", "methods_and_checks": ["A threshold is the least energy that an electron has to bring for the parts at rest, with no barrier or resonance calculated, and a negative one means that the step gives out energy. Single points in PySCF, in a triple-zeta basis with diffuse functions (quadruple zeta for CCSD(T)), on ωB97X-D3(BJ) structures, with a shared spin–orbit shift and, unless the value is vertical, zero-point energy. A member may never have been made. Each ion has the lowest form that any start reached. Other isomers weren't searched for, and may lie lower. The check that follows covers only the members that are marked as within it. On 16 measured thresholds of dissociative ionisation (of halomethanes, three hydrides and three carbonyls), ωB97M-V is off by a mean of 0.25 eV (2.1%), which passes the limit of 3% that was set beforehand, as do its trends."], "members": [{"member": "e⁻ + SiMe2Br2 → SiMeBr2⁺ + CH3 + 2 e⁻", "ωB97M-V": 11.02, "PBE0-D3(BJ)": 10.95, "r²SCAN-D4": 10.8, "B2GP-PLYP-D3(BJ)": 10.91, "CCSD(T)": 11.05}, {"member": "e⁻ + GeMe2Br2 → GeMeBr2⁺ + CH3 + 2 e⁻", "ωB97M-V": 10.77, "PBE0-D3(BJ)": 10.68, "r²SCAN-D4": 10.55, "B2GP-PLYP-D3(BJ)": 10.7, "CCSD(T)": 10.82}, {"member": "e⁻ + SnMe2Br2 → SnMeBr2⁺ + CH3 + 2 e⁻", "ωB97M-V": 10.44, "PBE0-D3(BJ)": 10.31, "r²SCAN-D4": 10.19, "B2GP-PLYP-D3(BJ)": 10.33, "CCSD(T)": 10.46}], "agreement": {"margin": 0.05, "all methods": {"on_each_member's_sign": {"agree": 3, "disagree": 0}, "on_each_pair's_order": {"agree": 3, "disagree": 0}}, "PBE0-D3(BJ) against ωB97M-V": {"on_each_member's_sign": {"agree": 3, "disagree": 0}, "on_each_pair's_order": {"agree": 3, "disagree": 0}, "mean_difference": -0.0967, "mean_absolute_difference_as_percent_of_the_mean_size": 0.9, "mean_absolute_difference_in_changes_between_members_as_percent_of_their_mean_size": 10.3}, "r²SCAN-D4 against ωB97M-V": {"on_each_member's_sign": {"agree": 3, "disagree": 0}, "on_each_pair's_order": {"agree": 3, "disagree": 0}, "mean_difference": -0.23, "mean_absolute_difference_as_percent_of_the_mean_size": 2.1, "mean_absolute_difference_in_changes_between_members_as_percent_of_their_mean_size": 5.2}, "B2GP-PLYP-D3(BJ) against ωB97M-V": {"on_each_member's_sign": {"agree": 3, "disagree": 0}, "on_each_pair's_order": {"agree": 3, "disagree": 0}, "mean_difference": -0.0967, "mean_absolute_difference_as_percent_of_the_mean_size": 0.9, "mean_absolute_difference_in_changes_between_members_as_percent_of_their_mean_size": 6.9}, "CCSD(T) against ωB97M-V": {"on_each_member's_sign": {"agree": 3, "disagree": 0}, "on_each_pair's_order": {"agree": 3, "disagree": 0}, "mean_difference": 0.0333, "mean_absolute_difference_as_percent_of_the_mean_size": 0.3, "mean_absolute_difference_in_changes_between_members_as_percent_of_their_mean_size": 5.2}}}, {"quantity": "the threshold at 0 K of dissociative attachment, with the electron on what remains, in eV", "methods_and_checks": ["A threshold is the least energy that an electron has to bring for the parts at rest, with no barrier or resonance calculated, and a negative one means that the step gives out energy. Single points in PySCF, in a triple-zeta basis with diffuse functions (quadruple zeta for CCSD(T)), on ωB97X-D3(BJ) structures, with a shared spin–orbit shift and, unless the value is vertical, zero-point energy. A member may never have been made. Each ion has the lowest form that any start reached. Other isomers weren't searched for, and may lie lower. Thresholds of attachment aren't checked against measurements."], "members": [{"member": "e⁻ + SiMe2Br2 → SiMeBr2⁻ + CH3", "ωB97M-V": 1.48, "PBE0-D3(BJ)": 1.49, "r²SCAN-D4": 1.38, "B2GP-PLYP-D3(BJ)": 1.48, "CCSD(T)": 1.46}, {"member": "e⁻ + GeMe2Br2 → GeMeBr2⁻ + CH3", "ωB97M-V": 0.28, "PBE0-D3(BJ)": 0.32, "r²SCAN-D4": 0.15, "B2GP-PLYP-D3(BJ)": 0.33, "CCSD(T)": 0.33}, {"member": "e⁻ + SnMe2Br2 → SnMeBr2⁻ + CH3", "ωB97M-V": -0.31, "PBE0-D3(BJ)": -0.32, "r²SCAN-D4": -0.51, "B2GP-PLYP-D3(BJ)": -0.39, "CCSD(T)": -0.34}], "agreement": {"margin": 0.05, "all methods": {"on_each_member's_sign": {"agree": 3, "disagree": 0}, "on_each_pair's_order": {"agree": 3, "disagree": 0}}, "PBE0-D3(BJ) against ωB97M-V": {"on_each_member's_sign": {"agree": 3, "disagree": 0}, "on_each_pair's_order": {"agree": 3, "disagree": 0}, "mean_difference": 0.0133, "mean_absolute_difference_as_percent_of_the_mean_size": 2.9, "mean_absolute_difference_in_changes_between_members_as_percent_of_their_mean_size": 2.8}, "r²SCAN-D4 against ωB97M-V": {"on_each_member's_sign": {"agree": 3, "disagree": 0}, "on_each_pair's_order": {"agree": 3, "disagree": 0}, "mean_difference": -0.143, "mean_absolute_difference_as_percent_of_the_mean_size": 20.8, "mean_absolute_difference_in_changes_between_members_as_percent_of_their_mean_size": 5.6}, "B2GP-PLYP-D3(BJ) against ωB97M-V": {"on_each_member's_sign": {"agree": 3, "disagree": 0}, "on_each_pair's_order": {"agree": 3, "disagree": 0}, "mean_difference": -0.01, "mean_absolute_difference_as_percent_of_the_mean_size": 6.3, "mean_absolute_difference_in_changes_between_members_as_percent_of_their_mean_size": 7.3}, "CCSD(T) against ωB97M-V": {"on_each_member's_sign": {"agree": 3, "disagree": 0}, "on_each_pair's_order": {"agree": 3, "disagree": 0}, "mean_difference": 0.0, "mean_absolute_difference_as_percent_of_the_mean_size": 4.8, "mean_absolute_difference_in_changes_between_members_as_percent_of_their_mean_size": 4.5}}}]}